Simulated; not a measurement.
{"formula": "Tl2NpF6", "space_group": "P4_2/mnm", "property": "relaxed structure and formation energy", "method": {"name": "r²SCAN+U (U = 1 eV on Np)", "program": "dft", "known_error": "On 18 oxides and halides of Np and Pu in our tests, each left out of the fit of its elements' energies, it missed measured formation enthalpies by 0.04 eV per atom on average, but, partly against estimated enthalpies, it put some halides 0.05 to 0.27 too low."}, "notes": ["A learned potential took the relaxation's first steps, and DFT finished it. No distortion of lower symmetry was looked for, except any that an order of spins or orbitals brings, so the crystal may be unstable against one.", "The values with spin–orbit coupling rest on a further run, with no atom moved and the spins started along c. All the others leave it out.", "The hull is built from a list of measured and predicted phases of these elements, in the same method. Most of those were relaxed by a learned potential and then loosely by DFT, which in a few left the potential's cell as it was.", "The energies of the metals with a U, and of O₂, F₂ and Cl₂, each have a shift that is fitted to measured formation enthalpies.", "In our tests on halides, partly against estimated enthalpies, the method favoured trivalent Np too much, by up to 0.25 eV per atom, which bears on the energy above the hull.", "A label such as F1 counts that element's sites, in the structure's order.", "The formation energy is relative to hcp Tl, Np's fitted energy and F₂'s fitted energy.", "The moments on neptunium are the spins alone, without the orbital moment, which opposes the spin and is usually as large or larger. The real moments on neptunium, and their order, may be quite different, or they may vanish.", "Neptunium has no stable isotope, so this crystal is radioactive.", "The formation energy isn't corrected for spin–orbit coupling.", "In our tests on NpO₂ and PuO₂, the gap in r²SCAN+U was 0.9 to 1.4 eV too narrow (against the measured gaps in McCleskey et al., J. Appl. Phys. 113, 013515, 2013).", "With spin–orbit coupling a gap in r²SCAN+U is usually too narrow, so it needn't be nearer the real one than the gap without.", "r²SCAN+U can choose the wrong magnetic order, or give one to a crystal that really has none."], "caution": "Some of these results are doubtful; see the notes after them.", "values": {"formation_energy_eV_per_atom": -3.038, "energy_above_hull_meV_per_atom": 51, "band_gap_eV": 2.77, "gap_is_direct": false, "least_direct_gap_eV": 2.79, "density_g_per_cm3": 6.08, "volume_Å3_per_atom": 23.05, "magnetic_order": "ferromagnetic", "kind_of_order_is_decided_in_this_method": false, "net_moment_μB_per_formula_unit": 3.0, "band_gap_with_spin_orbit_eV": 2.65, "dimensions_of_bonding": 3, "is_polar": false, "nearest_neighbours_Å": {"Np–F": 2.17, "Tl–F": 2.67}, "neighbours": {"Tl": "6 F (2 at 2.67, 2 at 2.78 and 2 at 2.94 Å)", "Np": "6 F (4 at 2.17 and 2 at 2.19 Å) [NpF₆ octahedron, angles 85 to 95°]", "F1": "1 Np at 2.19 Å and 2 Tl at 2.78 Å", "F2": "1 Np at 2.17 Å and 2 Tl at 2.67 and 2.94 Å"}, "lowest_mixture_of_other_formulas": [{"formula": "TlNpF5", "space_group": "P2_1/c", "share_of_atoms": 0.778, "formation_energy_eV_per_atom": -3.431, "structure_is_by_analogy": true}, {"formula": "TlF", "space_group": "Pbcm", "share_of_atoms": 0.222, "formation_energy_eV_per_atom": -1.893, "structure_is_from": "the Materials Project"}], "energy_above_that_mixture_meV_per_atom": 51}, "structure": {"cell": {"a": 5.804, "c": 12.319}, "sites": [["Tl", "4e", 0, 0, 0.3363], ["Np", "2a", 0, 0, 0], ["F", "4f", 0.2668, 0.2668, 0], ["F", "8j", 0.3212, 0.3212, 0.3702]], "relaxed_in": "r²SCAN+U (U = 1 eV on Np)", "before_relaxation": {"source": "a calculated one from the Alexandria database", "space_group": "P4_2/mnm", "cell": {"a": 5.903, "c": 12.34}, "sites": [["Tl", "4e", 0, 0, 0.337], ["Np", "2a", 0, 0, 0], ["F", "4f", 0.2618, 0.2618, 0], ["F", "8j", 0.3233, 0.3233, 0.3705]]}}, "notes_on_the_results": {"notes": ["The lowest orders that were compared lie within 1 meV per magnetic atom of each other, so in this method the crystal would order only below about 10 K, if at all, unless other pairs of spins couple more strongly.", "Through its 6 F, Tl shares edges with 1 Tl and 1 Np, and corners with 4 Tl (Tl–F–Tl 111°) and 4 Np. Through its 6 F, Np shares edges with 2 Tl, and corners with 8 Tl.", "Another structure of this formula, one from the Materials Project in space group Cmcm, lies 51 meV per atom below the crystal. That structure has a formation energy of −3.090 eV per atom and 17.4 Å³ per atom, and is listed with 18 atoms in its primitive cell. On its own mesh of k-points, that structure's gap is 2.3 eV in r²SCAN+U (a full calculation may find another magnetic order, and a gap that differs by about 1 eV).", "The magnetic order is undecided, since the lowest states are too close to rank with confidence.", "The gap depends on the order: in r²SCAN+U and on the same k-points, another state, with opposed spins and no net moment, has a gap that is 0.11 eV wider.", "Occupations of the f shells' natural orbitals, out of 1 for each spin, with U = 1 eV on Np: Np, majority 1.00 × 3, 0.12, 0.11 × 2, 0.00 and minority 0.10, 0.09 × 2, 0.03 × 3, 0.00. These 5f orbitals are found without spin–orbit coupling, which would mix them, so the real states are combinations of them.", "The electrons with a U may settle in several states, and this is the lowest that a search found in this cell.", "The band gap is indirect, from Γ to a point near k = (0.27, 0.27, 0.5). Both edges of the gap belong to the majority spin. The least direct gap within one spin lies at Γ. Here k is in the reciprocal axes of the conventional cell."]}, "run_times": {"relaxation_and_ground_state": ["The learned potential PET-OMat, first guess at the structure, which DFT may not use (18 atoms): 8 s on 4 vCPUs (AMD EPYC).", "r²SCAN+U single point, 10 runs: from 16 s (18 atoms, 16 k-points, spin-polarised, light settings) to 2.9 min (18 atoms, 32 k-points, spin-polarised) on 4 vCPUs, summing to 9.1 min.", "r²SCAN+U single point (36 atoms, 18 k-points, spin-polarised, light settings): 29 s on 16 vCPUs (Intel Xeon).", "r²SCAN+U search for the lowest filling of the orbitals, 2 runs (18 atoms, 8 k-points, spin-polarised, light settings): 33 s to 5.6 min each on 4 vCPUs (Intel Xeon).", "r²SCAN+U relaxation, 3 runs (18 atoms, spin-polarised): from 66 s (100 k-points, 2 steps) to 2.2 min (32 k-points, 10 steps) on 16 vCPUs (Intel Xeon), summing to 5.0 min.", "r²SCAN+U single point with band energies, 2 runs (18 atoms, 100 k-points, spin-polarised): 19 s (bands at 26 k-points) and 36 s (bands at 13 k-points) on 16 vCPUs.", "r²SCAN+U single point with band energies (18 atoms, 16 k-points, bands at 10 k-points, spin-polarised): 82 s on 4 vCPUs (Intel Xeon).", "r²SCAN+U+SOC single point with band energies, 2 runs (18 atoms, 16 k-points): 1.9 min (bands at 10 k-points) and 7.5 min (with a search for the band edges over many further k-points) on 16 vCPUs.", "Together these used 5.3 vCPU-hours."]}}